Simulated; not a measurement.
{"formula": "Mg2NbMoO6", "space_group": "R3", "property": "relaxed structure and formation energy", "method": {"name": "r²SCAN+U (U = 2.7 eV on Mo)", "program": "our DFT code", "known_error": "On oxides and halides with a U in our tests, it missed measured formation enthalpies by 0.03 eV per atom and volumes by 1% on average. Its competing phases and elements may have used any of our builds. Put on one zero, their energies agreed within 0.13 meV per atom in nine of ten, but about one magnetic run in fifty ended in another state."}, "notes": ["A learned potential took the relaxation's first steps, and DFT finished it. No distortion of lower symmetry was looked for, except any that an order of spins or orbitals brings, so the crystal may be unstable against one.", "The hull is built from a list of measured and predicted phases of these elements, in the same method. Most of those were relaxed by a learned potential and then loosely by DFT, which in a few left the potential's cell as it was.", "The energies of the metals with a U, and of O₂, F₂ and Cl₂, each have a shift that is fitted to measured formation enthalpies.", "A label such as Mg1 counts that element's sites, in the structure's order.", "The formation energy is relative to hcp Mg, bcc Nb, Mo's fitted energy and O₂'s fitted energy.", "Our list of phases has no other structure of this formula, so none was compared.", "In r²SCAN+U, our DFT code puts Mo₂O₃, of which our lists have no measured sample, 0.2 eV per Mo below a mixture of Mo and MoO₂, with the metal at its fitted energy. VASP, whose U acts on other orbitals, puts it 0.1 eV above. So the energy of a reaction in which trivalent Mo changes its valence is unsure by a few tenths of an eV per Mo, which can bear on the energy above the hull. The U also works against Mo–Mo bonds, and removes the pairs of MoO₂'s measured structure.", "Its gap is called direct or indirect in the zone of the magnetic cell, which is twice as large as the crystal's primitive cell and folds its bands.", "The gap in r²SCAN+U may be too narrow, but a U on Mo or W can also open a gap in a crystal that is really a metal.", "r²SCAN+U can choose the wrong magnetic order, or give one to a crystal that really has none."], "values": {"formation_energy_eV_per_atom": -2.769, "energy_above_hull_meV_per_atom": 30, "band_gap_eV": 2.5, "gap_is_direct": false, "least_direct_gap_eV": 2.52, "density_g_per_cm3": 4.99, "volume_Å3_per_atom": 11.09, "magnetic_order": "antiferromagnetic", "kind_of_order_is_decided_in_this_method": true, "net_moment_μB_per_formula_unit": 0.0, "dimensions_of_bonding": 3, "is_polar": true, "nearest_neighbours_Å": {"Nb–O": 1.95, "Mg–O": 2.0, "Mo–O": 2.1}, "neighbours": {"Mg1": "6 O (3 at 2.06 and 3 at 2.18 Å) [MgO₆ octahedron, angles 76 to 103°]", "Mg2": "6 O (3 at 2.00 and 3 at 2.26 Å) [MgO₆ octahedron, uneven bonds, angles 78 to 107°]", "Nb": "6 O (3 at 1.95 and 3 at 2.04 Å) [NbO₆ octahedron, angles 81 to 99°]", "Mo": "6 O (3 at 2.10 and 3 at 2.16 Å) [MoO₆ octahedron, angles 83 to 98°]", "O1": "1 Nb at 1.95 Å, 2 Mg at 2.06 and 2.26 Å and 1 Mo at 2.16 Å", "O2": "2 Mg at 2.00 and 2.18 Å, 1 Nb at 2.04 Å and 1 Mo at 2.10 Å"}, "shortest_distances_of_other_pairs_Å": {"Mg–Nb": 2.89, "Mg–Mo": 2.94, "Mg–Mg": 3.78, "Nb–Mo": 3.81}, "lowest_mixture_of_other_formulas": [{"formula": "Mg4Nb2O9", "space_group": "P-3c1", "share_of_atoms": 0.75, "formation_energy_eV_per_atom": -3.09, "structure_is_from": "the Materials Project"}, {"formula": "Mo2O3", "space_group": "R-3c", "share_of_atoms": 0.25, "formation_energy_eV_per_atom": -1.926, "structure_is_by_analogy": true}], "energy_above_that_mixture_meV_per_atom": 30}, "structure": {"cell": {"a": 5.221, "c": 14.099}, "sites": [["Mg", "3a", 0, 0, 0], ["Mg", "3a", 0, 0, 0.4951], ["Nb", "3a", 0, 0, 0.2046], ["Mo", "3a", 0, 0, 0.7033], ["O", "9b", 0.0283, 0.3408, 0.2715], ["O", "9b", 0.0401, 0.6699, 0.7758]], "relaxed_in": "r²SCAN+U (U = 2.7 eV on Mo)", "before_relaxation": {"source": "a calculated one from the Alexandria database", "space_group": "R3", "cell": {"a": 5.295, "c": 14.307}, "sites": [["Mg", "3a", 0, 0, 0], ["Mg", "3a", 0, 0, 0.4937], ["Nb", "3a", 0, 0, 0.2045], ["Mo", "3a", 0, 0, 0.7028], ["O", "9b", 0.0272, 0.3406, 0.271], ["O", "9b", 0.0395, 0.6684, 0.7752]]}}, "notes_on_the_results": {"notes": ["Through its 6 O, Mg1 shares a face with 1 Nb, edges with 3 Mo, and corners with 6 Mg (Mg–O–Mg 127 to 129°) and 3 Nb. Through its 6 O, Mg2 shares a face with 1 Mo, edges with 3 Nb, and corners with 6 Mg (Mg–O–Mg 127 to 129°) and 3 Mo. Through its 6 O, Nb shares a face with 1 Mg, edges with 3 Mg, and corners with 3 Mg and 6 Mo. Through its 6 O, Mo shares a face with 1 Mg, edges with 3 Mg, and corners with 3 Mg and 6 Nb.", "Occupations of the d shells' natural orbitals, out of 1 for each spin, with U = 2.7 eV on Mo: Mo, majority 0.98 × 2, 0.97, 0.29 × 2 and minority 0.25 × 2, 0.11 × 3."]}, "run_times": {"relaxation_and_ground_state": ["The learned potential PET-MAD, first guess at the structure, which DFT may not use (10 atoms): 12 s on 4 vCPUs (AMD EPYC).", "Our DFT code, r²SCAN+U single point, 6 runs (spin-polarised): from 8 s (10 atoms, 98 k-points, light settings) to 14 s (10 atoms, 7×7×7 k-mesh) on 4 vCPUs (AMD EPYC), summing to 62 s.", "Our DFT code, r²SCAN+U single point, 4 runs (spin-polarised): from 10 s (10 atoms, 392 k-points) to 12 s (20 atoms, 54 k-points, light settings) on 16 vCPUs (AMD EPYC), summing to 44 s.", "Our DFT code, r²SCAN+U relaxation (10 atoms, 98 k-points, spin-polarised, 7 steps): 9 s on 16 vCPUs (AMD EPYC).", "Our DFT code, r²SCAN+U single point (10 atoms, 98 k-points, light settings): 4 s on 4 vCPUs (AMD EPYC).", "Our DFT code, r²SCAN+U single point with band energies, 3 runs (20 atoms, 196 k-points, spin-polarised): from 24 s (bands at 48 k-points) to 29 s (bands at 53 k-points) on 16 vCPUs (AMD EPYC), summing to 80 s.", "Together these used 41 vCPU-minutes."]}}